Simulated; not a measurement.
{"property": "hyperfine couplings of a paramagnetic defect, as ESR and ENDOR would see them", "host": "α-Al₂O₃", "formula": "Al2O3", "defect": "Cl on a site of O next to a vacancy of O", "symbol": "Cl_O–v_O", "charge": 0, "spin_S": "1/2", "method": "Every coupling is calculated by DFT, and not measured, in the plane-wave PAW program VASP 6.6.1 (a patched build), with the tensors as in Szász, Hornos, Marsman and Gali (Phys. Rev. B 88, 075202). Each is under its method's name: the screened hybrid HSE06; DD-PBE0, an unscreened hybrid with a share of 1/ε∞ = 0.322 of exact exchange (with ε∞ from r²SCAN in our DFT code); the meta-GGA r²SCAN; or the GGA PBEsol. With less exact exchange a trapped carrier tends to spread further. The cell has 190 sites, on r²SCAN's lattice from our DFT code, with the Γ point alone, a cutoff of 400 eV and the PAW files Al_GW, Cl_GW and O. The starting structure and the spin came from an earlier search over sites, shapes and spins, in r²SCAN and HSE06 in our DFT code. HSE06 relaxed it at that spin, aiming at forces under 0.05 eV/Å. Each method was then made self-consistent at that one structure and spin, from HSE06's orbitals. The contact term includes VASP's perturbative term for the core's polarisation at O, which VASP finds with a GGA's potential in every method. It leaves out the frozen core's polarisation at Al and Cl. The calculation is scalar-relativistic, with no spin–orbit coupling, and so has no g shift and no orbital term. It has no vibrations either. Nuclear spins, moments and abundances are from EasySpin's table, after Stone (IAEA INDC(NDS)-0658 and 0650).", "lab_check": "For nuclei other than transition-metal guests' own, the method passed its check against 73 measured couplings of 45 centres: HSE06's median error in a coupling's size was 7%, with 65 within 30%. DD-PBE0's was 7%, r²SCAN's 10% and PBEsol's 19%. HSE06's median error in 16 measured quadrupole couplings' sizes was 8%, and 58 of 71 centres had the point group of their source's model. Signs weren't checked, and many of the measured values were read from abstracts or from others' tables. Another 8 measured centres have no finished calculation.", "known_error": "In tests in HSE06 on a few centres, the largest coupling of the atom with the most spin changed by up to 7% in a cell twice as large (5 centres, in SiC, AlN, Si₃N₄ and HfO₂), by up to 3% with a higher cutoff and finer grids (9 centres), and by under 1% when relaxed further (10). In the first two of those tests, weaker couplings changed by up to 11% and 6%. All of those were at the Γ point. For five more centres in smaller cells of InGaZnO₄, In₂O₃ and ZnO, three of them at a mean-value point, the higher cutoff and finer grids changed none by over 4%. In narrower gaps the spin reaches further, and the errors are larger: for Se⁺ in Si, in PBEsol, 512 sites on a mesh changed the nearest Si's coupling by about 20%, and a weaker one by over a factor of two. Each PAW file was tested on a few small radicals or free ions, against all-electron X2C in PySCF in the same functional, with the coupling's operator by our own code. Each isotope below has VASP's error in a for the worst test with s-like spin, and for the worst with pure p or d spin, whose a comes from polarisation alone, where there was such a test. Those errors are percentages of the all-electron HSE06 value, and a positive one lies on the side away from zero. With p or d spin, much of r²SCAN's and PBEsol's difference from HSE06 in a is this error in the core's treatment, so b and the atoms' spins compare the functionals more fairly. The field gradients weren't tested in that way. Quadrupole couplings of B, Zn, Ga, Ge and In may be somewhat off. Searching 61 defects again, with three times the random moves, found a lower state at 7 of their 183 stable charges (4%).", "definitions": "Couplings are for H = S·A·I, with the state's whole spin S, and include the sign of the isotope's magnetic moment. The isotropic part a is the contact term. The axial part b is half of the dipolar principal value of largest size, so an axial tensor has a + 2b along its axis and a − b across it. At g = 2, 28.0 MHz splits a line by 1 mT. Vzz is the electric field gradient's principal value of largest size, and η is |Vxx − Vyy|/|Vzz|. In the methods other than HSE06, b and Vzz are from the principal values whose axes lie nearest to HSE06's. An atom's spin is the net spin, in electrons, of all the space that is nearer to it than to any other atom, so a vacancy's is shared among its neighbours. The parts by angular momentum are those within its PAW sphere, which misses much of a diffuse orbital and can take in some of a neighbour's. Places are in Å from the defect's middle. They and the axes are in the Cartesian frame of the primitive cell below. A small v is a vacancy.", "notes": ["The quadrupole coupling of Al may be somewhat too small, through its PAW file."], "structure_in_HSE06": {"in_words": "One Cl lies on a 4-fold site of O, with 4 Al at 2.17 to 2.33 Å and 6 O at 2.68 to 2.79 Å. A 4-fold site of O is empty, 2.61 Å from the Cl. Of the host's other atoms, these have drawn together: Al–Al from 3.22 to 2.43 Å. Of the host's other atoms, these have drawn apart: O–Al from 1.97 to 3.02 Å.", "atoms_as_element_x_y_z_spin": ["Cl 0.08 -1.30 0.05 0.02", "Al 0.78 0.82 0.44 0.28", "Al -1.54 1.35 -1.33 0.00", "Al 0.90 2.80 -0.98 0.19", "Al -1.58 1.23 1.35 0.21", "Al -1.79 -1.41 -1.03 0.00", "Al 0.93 -2.86 1.44 0.00", "Al 0.87 -2.90 -1.45 0.00", "O -2.27 2.57 -0.06 0.01"]}, "spin_on_all_atoms_by_element": {"HSE06": {"Al": 0.7, "Cl": 0.02, "O": 0.28}, "DD-PBE0": {"Al": 0.71, "Cl": 0.02, "O": 0.27}, "r²SCAN": {"Al": 0.71, "Cl": 0.02, "O": 0.27}, "PBEsol": {"Al": 0.68, "Cl": 0.02, "O": 0.29}}, "isotopes": {"³⁵Cl": {"I": "3/2", "γ/2π_MHz/T": 4.177, "Q_barn": -0.0817, "natural_abundance_percent": 75.78, "tests_on_radicals": {"with s-like spin": {"all_electron_a_in_HSE06_MHz": 75.1, "VASP's_error_percent": {"HSE06": 2, "r²SCAN": -10, "PBEsol": 9}}, "with pure p spin": {"all_electron_a_in_HSE06_MHz": -17.0, "VASP's_error_percent": {"HSE06": -28, "r²SCAN": 82, "PBEsol": -97}}, "VASP's_error_in_b_in_HSE06_percent": 0}}, "²⁷Al": {"I": "5/2", "γ/2π_MHz/T": 11.103, "Q_barn": 0.1466, "natural_abundance_percent": 100.0, "tests_on_radicals": {"with s-like spin": {"all_electron_a_in_HSE06_MHz": 640, "VASP's_error_percent": {"HSE06": -1, "r²SCAN": -5, "PBEsol": 0}}, "with pure p spin": {"all_electron_a_in_HSE06_MHz": -118, "VASP's_error_percent": {"HSE06": 4, "r²SCAN": 11, "PBEsol": -4}}, "VASP's_error_in_b_in_HSE06_percent": 0}}, "¹⁷O": {"I": "5/2", "γ/2π_MHz/T": -5.774, "Q_barn": -0.0256, "natural_abundance_percent": 0.038, "tests_on_radicals": {"with s-like spin": {"all_electron_a_in_HSE06_MHz": -275, "VASP's_error_percent": {"HSE06": 3, "r²SCAN": 15, "PBEsol": 6}}, "with pure p spin": {"all_electron_a_in_HSE06_MHz": -58.8, "VASP's_error_percent": {"HSE06": 5, "r²SCAN": 69, "PBEsol": 19}}, "VASP's_error_in_b_in_HSE06_percent": 2}}}, "about_the_shells": "No symmetry was imposed on the runs. The approximate point group has those of the crystal's operations that keep the nearby atoms within 0.07 Å (0.2 Å in a flexible network, if its bonds match), and the main spins and their couplings within 15%, in HSE06 or on a mesh if one was run. Spins and tensors are averaged over it, since the supercell and its k-point often have less symmetry than the defect. Where they split like nuclei by more than that, the group found is too low. A shell is the nuclei of one element that lie about as far from the defect's middle and whose principal values match within about 5% of the largest, by symmetry or by chance. Its values are their mean, and its place, neighbours and axis are those of one of them. Only the defect's own atoms, those with the most spin and the most strongly coupled are given, and none that lies nearly as close to the defect's image in the next cell. The values are for one frozen structure, whose spin can be gathered on fewer atoms than ESR finds. A real centre that hops or tunnels between like distortions shows their average, and one on another of the host's sites may differ.", "approximate_point_group": "C1", "shells": [{"nucleus": "³⁵Cl", "count": 1, "role": "the defect's own", "place_Å": "0.08 -1.30 0.05", "from_the_nearest_atom_with_the_most_spin_Å": 2.27, "neighbours": "4 Al at 2.17 to 2.33 Å", "spin_on_each_atom": {"HSE06": 0.019, "DD-PBE0": 0.019, "r²SCAN": 0.02, "PBEsol": 0.022}, "spin_in_its_sphere_in_HSE06": {"s": 0.002, "p": 0.002, "d": 0.006}, "isotropic_a_MHz": {"HSE06": 16.1, "DD-PBE0": 15.8, "r²SCAN": 16.6, "PBEsol": 16.8}, "axial_b_MHz": {"HSE06": 0.96, "DD-PBE0": 0.97, "r²SCAN": 0.98, "PBEsol": 0.91}, "principal_values_in_HSE06_MHz": [18.0, 15.2, 15.0], "axis_of_b_in_HSE06": "-0.02 0.96 0.29", "quadrupole_coupling_eQVzz/h_MHz": {"HSE06": 15.0, "DD-PBE0": 15.0, "r²SCAN": 14.8, "PBEsol": 14.8}, "η_in_HSE06": 0.5}, {"nucleus": "²⁷Al", "count": 1, "place_Å": "0.90 2.80 -0.98", "from_the_nearest_atom_with_the_most_spin_Å": 2.43, "neighbours": "5 O at 1.86 to 2.05 Å", "spin_on_each_atom": {"HSE06": 0.192, "DD-PBE0": 0.194, "r²SCAN": 0.195, "PBEsol": 0.181}, "spin_in_its_sphere_in_HSE06": {"s": 0.057, "p": 0.052, "d": 0.012}, "isotropic_a_MHz": {"HSE06": 539, "DD-PBE0": 543, "r²SCAN": 532, "PBEsol": 523}, "axial_b_MHz": {"HSE06": 22.4, "DD-PBE0": 22.9, "r²SCAN": 22.9, "PBEsol": 20.1}, "principal_values_in_HSE06_MHz": [584, 517, 516], "axis_of_b_in_HSE06": "0.18 0.82 -0.53", "quadrupole_coupling_eQVzz/h_MHz": {"HSE06": -12.8, "DD-PBE0": -13.1, "r²SCAN": -12.9, "PBEsol": -11.8}, "η_in_HSE06": 0.11}, {"nucleus": "²⁷Al", "count": 1, "place_Å": "-1.58 1.23 1.35", "from_the_nearest_atom_with_the_most_spin_Å": 2.56, "neighbours": "5 O at 1.82 to 2.06 Å", "spin_on_each_atom": {"HSE06": 0.21, "DD-PBE0": 0.213, "r²SCAN": 0.214, "PBEsol": 0.193}, "spin_in_its_sphere_in_HSE06": {"s": 0.048, "p": 0.051, "d": 0.016}, "isotropic_a_MHz": {"HSE06": 457, "DD-PBE0": 459, "r²SCAN": 453, "PBEsol": 448}, "axial_b_MHz": {"HSE06": 22.4, "DD-PBE0": 22.8, "r²SCAN": 22.8, "PBEsol": 19.9}, "principal_values_in_HSE06_MHz": [501, 435, 434], "axis_of_b_in_HSE06": "0.75 -0.05 -0.66", "quadrupole_coupling_eQVzz/h_MHz": {"HSE06": -9.7, "DD-PBE0": -9.87, "r²SCAN": -9.76, "PBEsol": -8.95}, "η_in_HSE06": 0.61}, {"nucleus": "²⁷Al", "count": 1, "role": "the one with the most spin in HSE06", "place_Å": "0.78 0.82 0.44", "neighbours": "2 O at 1.85 to 1.93 Å and 1 Cl at 2.27 Å", "spin_on_each_atom": {"HSE06": 0.278, "DD-PBE0": 0.281, "r²SCAN": 0.282, "PBEsol": 0.267}, "spin_in_its_sphere_in_HSE06": {"s": 0.004, "p": 0.107, "d": 0.028}, "isotropic_a_MHz": {"r²SCAN": 53.0, "PBEsol": 18.4}, "axial_b_MHz": {"HSE06": 43.1, "DD-PBE0": 43.3, "r²SCAN": 42.9, "PBEsol": 41.5}, "principal_values_in_HSE06_MHz": [102, -31.4, -22.3], "axis_of_b_in_HSE06": "0.66 0.49 -0.56", "quadrupole_coupling_eQVzz/h_MHz": {"HSE06": 14.8, "DD-PBE0": 14.9, "r²SCAN": 14.6, "PBEsol": 14.0}, "η_in_HSE06": 0.41}, {"nucleus": "¹⁷O", "count": 1, "place_Å": "-0.73 -0.06 2.31", "from_the_nearest_atom_with_the_most_spin_Å": 2.56, "neighbours": "3 Al at 1.78 to 1.86 Å", "spin_on_each_atom": {"HSE06": 0.056, "DD-PBE0": 0.056, "r²SCAN": 0.057, "PBEsol": 0.056}, "spin_in_its_sphere_in_HSE06": {"s": 0.008, "p": 0.035}, "isotropic_a_MHz": {"HSE06": -73.0, "DD-PBE0": -73.8, "r²SCAN": -77.0, "PBEsol": -69.9}, "core's_part_of_a_in_HSE06_MHz": 4.96, "axial_b_MHz": {"HSE06": -7.56, "DD-PBE0": -7.62, "r²SCAN": -7.8, "PBEsol": -7.31}, "principal_values_in_HSE06_MHz": [-88.1, -65.5, -65.4], "axis_of_b_in_HSE06": "-0.17 -0.48 0.86", "quadrupole_coupling_eQVzz/h_MHz": {"HSE06": 3.35, "DD-PBE0": 3.37, "r²SCAN": 3.23, "PBEsol": 3.09}, "η_in_HSE06": 0.34}, {"nucleus": "¹⁷O", "count": 1, "place_Å": "2.60 2.64 -0.10", "from_the_nearest_atom_with_the_most_spin_Å": 2.62, "neighbours": "4 Al at 1.82 to 2.01 Å", "spin_on_each_atom": {"HSE06": 0.057, "DD-PBE0": 0.057, "r²SCAN": 0.058, "PBEsol": 0.057}, "spin_in_its_sphere_in_HSE06": {"s": 0.007, "p": 0.034}, "isotropic_a_MHz": {"HSE06": -68.7, "DD-PBE0": -69.2, "r²SCAN": -72.6, "PBEsol": -67.6}, "core's_part_of_a_in_HSE06_MHz": 5.05, "axial_b_MHz": {"HSE06": -7.53, "DD-PBE0": -7.62, "r²SCAN": -7.75, "PBEsol": -7.17}, "principal_values_in_HSE06_MHz": [-83.8, -61.3, -61.0], "axis_of_b_in_HSE06": "0.94 0.34 -0.01", "quadrupole_coupling_eQVzz/h_MHz": {"HSE06": 2.21, "DD-PBE0": 2.23, "r²SCAN": 2.09, "PBEsol": 2.0}, "η_in_HSE06": 0.48}, {"nucleus": "¹⁷O", "count": 1, "place_Å": "-2.39 0.03 -0.09", "from_the_nearest_atom_with_the_most_spin_Å": 3.31, "neighbours": "4 Al at 1.82 to 2.04 Å", "spin_on_each_atom": {"HSE06": 0.043, "DD-PBE0": 0.043, "r²SCAN": 0.043, "PBEsol": 0.043}, "spin_in_its_sphere_in_HSE06": {"s": 0.005, "p": 0.022}, "isotropic_a_MHz": {"HSE06": -48.8, "DD-PBE0": -49.1, "r²SCAN": -50.8, "PBEsol": -48.5}, "core's_part_of_a_in_HSE06_MHz": 3.22, "axial_b_MHz": {"HSE06": -5.13, "DD-PBE0": -5.19, "r²SCAN": -5.18, "PBEsol": -4.89}, "principal_values_in_HSE06_MHz": [-59.1, -43.8, -43.6], "axis_of_b_in_HSE06": "0.80 0.52 0.30", "quadrupole_coupling_eQVzz/h_MHz": {"HSE06": 2.79, "DD-PBE0": 2.79, "r²SCAN": 2.7, "PBEsol": 2.61}, "η_in_HSE06": 0.4}, {"nucleus": "¹⁷O", "count": 1, "place_Å": "1.63 1.43 -2.32", "from_the_nearest_atom_with_the_most_spin_Å": 2.95, "neighbours": "4 Al at 1.85 to 2.05 Å", "spin_on_each_atom": {"HSE06": 0.04, "DD-PBE0": 0.04, "r²SCAN": 0.04, "PBEsol": 0.041}, "spin_in_its_sphere_in_HSE06": {"s": 0.004, "p": 0.023}, "isotropic_a_MHz": {"HSE06": -38.8, "DD-PBE0": -39.0, "r²SCAN": -40.6, "PBEsol": -39.1}, "core's_part_of_a_in_HSE06_MHz": 3.62, "axial_b_MHz": {"HSE06": -5.3, "DD-PBE0": -5.32, "r²SCAN": -5.36, "PBEsol": -5.22}, "principal_values_in_HSE06_MHz": [-49.4, -33.5, -33.4], "axis_of_b_in_HSE06": "-0.46 0.09 0.89", "quadrupole_coupling_eQVzz/h_MHz": {"HSE06": 2.76, "DD-PBE0": 2.79, "r²SCAN": 2.63, "PBEsol": 2.54}, "η_in_HSE06": 0.4}], "agreement_between_methods": {"about": "Each is against HSE06. The overlap is 1 − Σ|s − s′|/Σ(|s| + |s′|) over all atoms, and is 1 where their spins are the same. The counts and the mean are over the shells above that have a principal value of 5 MHz or more in HSE06, and the mean is of the changes' sizes, in the principal value whose axis lies nearest to that of HSE06's largest.", "DD-PBE0": {"overlap_of_the_atoms'_spins": 0.99, "shells_with_the_same_sign_of_a": "8 of 8", "same_strongest_shell": true, "mean_change_in_the_largest_principal_value_percent": 1}, "r²SCAN": {"overlap_of_the_atoms'_spins": 0.98, "shells_with_the_same_sign_of_a": "8 of 8", "same_strongest_shell": true, "mean_change_in_the_largest_principal_value_percent": 7}, "PBEsol": {"overlap_of_the_atoms'_spins": 0.96, "shells_with_the_same_sign_of_a": "8 of 8", "same_strongest_shell": true, "mean_change_in_the_largest_principal_value_percent": 2}}, "host_crystal": {"space_group": "R-3c", "primitive_cell_Å": ["-4.7596 0.0000 0.0000", "2.3798 -4.1219 0.0000", "-2.3798 1.3740 4.3321"], "supercell_matrix": [[-2, -3, -1], [0, 2, -1], [3, 0, -1]], "nearest_image_Å": 12.7}, "run_times": ["a rough start in PBEsol or PBEsol+U, an HSE06 relaxation, and the couplings in HSE06 and then in the three other methods, in VASP (189 atoms): 3,894 s on 16 vCPUs (AMD EPYC)."]}